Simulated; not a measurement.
{"formula": "La2RuZn6", "space_group": "C2/m", "property": "Bader charges", "method": {"name": "r²SCAN, with Bader's analysis of the density", "program": "our DFT code", "known_error": "In our tests on over 100 crystals, our DFT code's and VASP's mean charges of an element differed by 0.01 e in the median, and by about 0.3 e at most, in perchlorates, where our DFT code's match a calculation with all the electrons."}, "notes": ["Sites are numbered by element in the order of the structure's list, and are given only where an element's atoms differ by 0.05 e or more.", "A Bader charge is not an oxidation state: in a salt it's usually smaller, and in an alloy it also counts how the atoms share the space.", "Our own script averages the atoms' charges, and gives any maximum of the density on a bond between two like atoms of a non-metal or metalloid to those atoms.", "Electrons between the atoms, as in an electride, count as an atom's unless the density has a maximum there."], "caution": "The crystal's structure or ground state is in some doubt; see the notes after the results.", "values": {"mean_charges_e": {"La": 1.35, "Ru": -0.92, "Zn": -0.29}, "charges_of_unlike_sites_e": {"Zn1": -0.24, "Zn2": -0.32}, "mean_basin_volumes_Å3": {"La": 22.6, "Ru": 21.6, "Zn": 17.9}}, "structure": {"cell": {"a": 10.308, "b": 6.394, "c": 5.361, "beta": 99.26}, "sites": [["La", "4i", 0.3017, 0, 0.17], ["Ru", "2a", 0, 0, 0], ["Zn", "4i", 0.1277, 0, 0.6247], ["Zn", "8j", 0.0758, 0.2995, 0.2984]], "relaxed_in": "r²SCAN", "starting_structure": "a calculated one from the Alexandria database"}, "ground_state": {"method": "r²SCAN", "program": "our DFT code", "energy_above_hull_meV_per_atom": 84, "magnetic_order": "none"}, "notes_on_the_results": {"notes": ["The remaining notes are on the crystal's structure and ground state.", "Started from a learned potential's guess instead, DFT relaxes the crystal into another form, with space group C2/m and 18.62 Å³ per atom, which is 8 meV per atom lower, and which the energy above the hull doesn't count."]}, "run_times": {"this_property": ["Our DFT code, r²SCAN single point with Bader charges (9 atoms, 512 k-points): 16 s on 16 vCPUs (AMD EPYC)."]}}